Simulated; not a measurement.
{"fragment": "CF2C(OH)CHC(CF3)OH", "formula": "C5H3O2F5", "face": "η₂-CuAl(001)", "about": "Part of a network of reactions for the thermal atomic layer deposition of CuAl on itself. The slab was cut from the crystal at rev-vdW-DF2's lattice (a = 12.064, b = 4.085, c = 6.914 Å), and is 11.3 Å thick, with its lowest 70% of atoms held and Al and Cu outermost. That cell is monoclinic, with β = 124.9°. In rev-vdW-DF2 it had the lowest surface energy of 43 endings of 6 low-index faces that aren't polar, each in its smallest cell, at chemical potentials midway between those of the film's equilibria with its two neighbouring solids. In rev-vdW-DF2's tests of this slab with Cl, CO and an adatom, a finer k-mesh than the energies' moved an energy of adsorption by up to 0.02 eV (1.6%), a wider cell (where the site was the same) by 0.01 eV (1.1%), and more held layers by 0.05 eV (3.6%), where the percentages are of those energies' mean size. The film is taken to be this form of the crystal, though it may grow in another, or be amorphous.", "method": "Plane-wave PAW DFT. rev-vdW-DF2 made the structures and vibrations, from starts that learned potentials proposed, and r²SCAN+rVV10, optB88-vdW and RPBE are single points on those structures. optB88-vdW is close kin to rev-vdW-DF2, so their agreement shows little, and RPBE has no dispersion, so it binds large fragments too weakly. A star marks what is adsorbed. Each fragment is alone in its cell on a clean face, where a film that grows is crowded and rough. Energies are electronic, with no zero-point energy unless they say so. The slab is Al72Cu66, with its lowest 96 atoms held, in a cell of 1.48 nm² by 30 Å, with a dipole correction. Its k-mesh is 2×2 shifted for structures and 3×3 shifted for energies, which are extrapolated from a Gaussian smearing of 0.2 eV. Each energy had a search for lower electronic states. rev-vdW-DF2's also tested for a magnet, and the other methods have spin only where it found one. Free molecules and solids were relaxed in rev-vdW-DF2 too, in cells and meshes of their own, and each method has one cutoff for them and the slab. Atoms count as bonded within 1.22 times the sum of their covalent radii plus 0.1 Å, and hollows of different stacking aren't told apart. Wavenumbers are with the slab held still, so by the reduced mass the stretch of a bond to one of its atoms is too low, by up to about half where that atom is much the lighter.", "search": "The learned potential PET-MAD relaxed 112 starts, which were made by docking it at random sites. It then tried 96 changes to the lowest. Another learned potential relaxed 144 more starts. DFT relaxed 4 of the proposed structures.", "known_errors": ["Against 9 binding energies of H, O and small molecules on Ru, Rh and Ir, derived from measurements, the mean absolute error was 0.33 eV (29% of the mean size) in rev-vdW-DF2, 0.49 (43%) in r²SCAN+rVV10, 0.33 (29%) in optB88-vdW and 0.29 (25%) in RPBE. In rev-vdW-DF2, all of them were too strong. RPBE's error is mostly that of NH₃ and two alkanes, which it binds too weakly or not at all. In rev-vdW-DF2, 7 differences between them of over 0.2 eV (0.61 on average) were 25% off, and 100% had the right sign. So rev-vdW-DF2 missed our pass mark (0.2 eV and 25%, with differences under 50% off and 85% right in sign). Trends between faces are barely tested. No measured case had a halogen, a precursor or a large ligand, or was on Mo or a compound.", "A random 75 early fragments were searched again, about three times as hard and from another seed. In rev-vdW-DF2 that found a state over 0.1 eV lower (3% of a mean formation energy) in 6 of them, by at most 0.8 eV. The larger ones among them had had about 50 to 65 starts on PET-MAD, where later ones have 112."], "first_starts_that_became_something_else_on_PET-MAD": {"CF3C(OH)CHC(CF)OH* + F*": 26, "CF2C(OH)CHC(CF2)OH* + F*": 5, "CF2C(OH)CHC(CF)OH* + 2 F*": 4, "CC(OH)CHC(CF3)OH* + 2 F*": 3, "others": 4}, "adsorption_energy_eV": {"reaction": "CF2C(OH)CHC(CF3)OH(g) → CF2C(OH)CHC(CF3)OH*", "rev-vdW-DF2": -2.34, "r²SCAN+rVV10": -2.53, "optB88-vdW": -2.59, "RPBE": -0.8, "range": "1.79 eV, 87% of their mean size (0.25 eV without RPBE)", "signs": "agree"}, "formation_energy_eV": {"reaction": "2 H2O(g) + 5 CH4(g) + 5 HF(g) → CF2C(OH)CHC(CF3)OH* + 13 H2(g)", "rev-vdW-DF2": 7.77, "r²SCAN+rVV10": 8.47, "optB88-vdW": 7.35, "RPBE": 10.8, "range": "3.45 eV, 40% of their mean size (1.12 eV without RPBE)", "signs": "agree"}, "desorption": {"about": "Whole, by detailed balance with an ideal gas, assuming that every collision sticks with no barrier, on 15 sites a nm². It may react sooner. The adsorbate's atoms vibrate harmonically on a rigid slab, with imaginary modes and those under 50 cm⁻¹ raised to that, which understates the entropy of what is loosely bound.", "°C": [200, 300, 400], "rev-vdW-DF2_zero_point_change_on_adsorbing_eV": -0.05, "free_energy_of_adsorption_at_10_Pa_eV": {"rev-vdW-DF2": [-0.84, -0.51, -0.19], "r²SCAN+rVV10": [-1.02, -0.7, -0.37], "optB88-vdW": [-1.08, -0.76, -0.43], "RPBE": [0.71, 1.04, 1.36]}, "log10_rate_constant_per_s": {"rev-vdW-DF2": [-5.1, -0.7, 2.3], "r²SCAN+rVV10": [-7.1, -2.4, 0.9], "optB88-vdW": [-7.7, -2.9, 0.5], "RPBE": [11.3, 12.8, 13.9], "range": [19.0, 15.7, 13.4], "range_without_RPBE": [2.6, 2.2, 1.8]}}, "in_rev-vdW-DF2": {"bonded": "O to 1 Al; C to 1 Al (×2)", "bonds_to_the_slab_Å": {"O1–Al(s)": [1.94], "C6–Al(s)": [2.14], "C13–Al(s)": [2.09]}, "own_bonds_Å": {"O1–C3": 1.42, "C3–C4": 1.35, "C4–C6": 1.49, "C6–O7": 1.47, "C6–C9": 1.52, "C9–F10": 1.36, "C9–F11": 1.36, "C9–F12": 1.36, "C3–C13": 1.49, "C13–F14": 1.39, "C13–F15": 1.4}, "bader_charge_e": -1.71, "bader_charges_e": {"O1": -1.27, "C3": 0.38, "C4": -0.03, "C6": -0.05, "O7": -1.03, "C9": 1.71, "F10": -0.65, "F11": -0.65, "F12": -0.62, "C13": 0.56, "F14": -0.64, "F15": -0.65}, "work_function_eV": {"clean": 4.1, "with_it": 4.78}, "largest_move_of_a_slab_atom_Å": 0.48, "wavenumbers_cm-1": "37 55 64 73 92 126 170 183 193 206 222 243 278 304 345 383 444 448 488 512 524 557 571 634 673 751 769 827 855 900 938 983 1045 1056 1072 1090 1159 1207 1234 1261 1493 1628 2368 3115 3360", "poses_and_their_eV_above_it_on_the_structures_mesh": [["O to 1 Al; C to 1 Al (×2)", 0.0], ["C to 1 Al (×2); O to 1 Al", 0.02], ["O to 1 Al (×2); C to 1 Al (×2)", 0.15], ["O to 1 Al; C to 1 Al; C to 1 Cu", 0.39]], "structure_Å": "O1 0.00 0.00 1.95; H2 0.39 -0.90 2.31; C3 -1.35 -0.08 2.36; C4 -1.86 -1.30 2.63; H5 -2.90 -1.37 2.96; C6 -1.10 -2.55 2.37; O7 0.31 -2.34 2.71; H8 0.87 -2.82 2.06; C9 -1.57 -3.70 3.25; F10 -0.89 -4.84 2.97; F11 -2.90 -3.95 3.06; F12 -1.40 -3.46 4.57; C13 -2.14 1.16 2.13; F14 -3.26 1.13 2.96; F15 -1.41 2.30 2.49; Al(s) 0.62 0.18 0.12; Al(s) -1.51 -2.79 0.27; Al(s) -2.79 1.12 0.15"}, "run_times": ["a search for a fragment's poses with the learned potential PET-MAD (153 atoms): 1,540 s on 16 vCPUs (Intel Xeon).", "relaxations with a learned potential, and not DFT (153 atoms): 27 s on one shared H100.", "rev-vdW-DF2 relaxation of a slab, 5 runs (138 to 153 atoms): 83 to 698 s each on 16 vCPUs (AMD EPYC, Intel Xeon).", "rev-vdW-DF2 single point on a slab, with a search for lower electronic states, 2 runs (138 atoms): 58 to 892 s each on 16 vCPUs (AMD EPYC, Intel Xeon).", "r²SCAN+rVV10 single point on a slab, with a search for lower electronic states, 2 runs (138 to 153 atoms): 311 to 908 s each on 16 vCPUs (AMD EPYC, Intel Xeon).", "optB88-vdW single point on a slab, with a search for lower electronic states, 2 runs (138 to 153 atoms): 238 to 267 s each on 16 vCPUs (Intel Xeon).", "RPBE single point on a slab, with a search for lower electronic states, 2 runs (138 to 153 atoms): 166 to 191 s each on 16 vCPUs (Intel Xeon).", "a run of the DFT code that needed more memory (153 atoms): 778 s on 16 vCPUs (AMD EPYC).", "rev-vdW-DF2 single point on a slab, with a search for lower electronic states (153 atoms): 346 s on 32 vCPUs (AMD EPYC).", "rev-vdW-DF2 force constants of an adsorbate by finite differences in the DFT code, 3 runs (153 atoms): 1,086 to 1,394 s each on 16 vCPUs (AMD EPYC)."]}